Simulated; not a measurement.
{"formula": "Lu2SiO5", "space_group": "C2/c", "property": "infrared spectrum", "method": {"name": "r²SCAN, from the harmonic vibrations at Γ and the Born charges", "program": "dft", "known_error": "In our tests of r²SCAN on 200 measured infrared and Raman lines of 41 crystals, half of the frequencies were within 1.6% and nine in ten within 7%, soft ones worst, but no intensity was compared with a measurement."}, "notes": ["By symmetry, the optical modes are 24Ag + 24Bg, seen in Raman spectra alone; and 23Au + 22Bu, seen in infrared spectra alone.", "The lines are at their harmonic, transverse frequencies. Stability away from Γ wasn't calculated. Only some are described one by one, mostly the strongest. Intensities are areas, averaged over directions and for a mole of the formula as it's written. A relative one has the largest as 100, and is null where symmetry forbids the line. Brackets give the direction of the field that is absorbed. Only the main shares of the kinetic energy are given. A line with no motion named may still stretch bonds.", "The remaining notes are on the crystal's structure and ground state.", "The gap in r²SCAN is typically 20 to 30% too narrow, by our tests."], "values": {"infrared_active_lines": 45, "strongest_line_cm-1": 973, "its_intensity_km_per_mol": 870, "total_intensity_km_per_mol": 5989, "highest_polar_longitudinal_frequency_cm-1": 1054, "lines": [{"frequency_cm-1": 56, "symmetry": "Bu (⊥ b)", "relative_intensity": 0, "raman_active": false, "kinetic_energy": "Lu 78%, O 19%"}, {"frequency_cm-1": 201, "symmetry": "Bu (⊥ b)", "relative_intensity": 37, "raman_active": false, "kinetic_energy": "O 74%, Lu 15%"}, {"frequency_cm-1": 523, "symmetry": "Bu (⊥ b)", "relative_intensity": 31, "raman_active": false, "kinetic_energy": "O 79%, Si 19%", "motion": "bends SiO₄ groups"}, {"frequency_cm-1": 577, "symmetry": "Bu (⊥ b)", "relative_intensity": 41, "raman_active": false, "kinetic_energy": "O 85%", "motion": "bends SiO₄ groups"}, {"frequency_cm-1": 882, "symmetry": "Bu (⊥ b)", "relative_intensity": 34, "raman_active": false, "kinetic_energy": "O 62%, Si 38%", "motion": "stretches Si–O antisymmetrically"}, {"frequency_cm-1": 896, "symmetry": "Au (∥ b)", "relative_intensity": 59, "raman_active": false, "kinetic_energy": "O 64%, Si 36%", "motion": "stretches Si–O antisymmetrically"}, {"frequency_cm-1": 915, "symmetry": "Bu (⊥ b)", "relative_intensity": 61, "raman_active": false, "kinetic_energy": "O 57%, Si 43%", "motion": "stretches Si–O antisymmetrically"}, {"frequency_cm-1": 926, "symmetry": "Au (∥ b)", "relative_intensity": 33, "raman_active": false, "kinetic_energy": "O 56%, Si 44%", "motion": "stretches Si–O antisymmetrically"}, {"frequency_cm-1": 973, "symmetry": "Bu (⊥ b)", "relative_intensity": 100, "raman_active": false, "kinetic_energy": "O 60%, Si 40%", "motion": "stretches Si–O antisymmetrically"}, {"frequency_cm-1": 1005, "symmetry": "Bg", "relative_intensity": null, "raman_active": true, "kinetic_energy": "O 60%, Si 40%", "motion": "stretches Si–O antisymmetrically"}], "all_absorbing_lines_cm-1": [56, 83, 87, 93, 113, 113, 154, 156, 169, 169, 190, 201, 211, 218, 230, 247, 249, 282, 299, 301, 309, 344, 350, 380, 383, 415, 428, 441, 471, 517, 523, 523, 543, 543, 567, 577, 610, 879, 882, 887, 896, 915, 926, 964, 973], "their_relative_intensities": [0, 1, 0, 0, 1, 0, 4, 8, 0, 3, 9, 37, 12, 11, 13, 15, 10, 6, 9, 28, 25, 17, 11, 18, 0, 5, 2, 9, 13, 13, 31, 2, 18, 3, 10, 41, 14, 0, 34, 0, 59, 61, 33, 3, 100]}, "structure": {"cell": {"a": 14.257, "b": 6.641, "c": 10.224, "beta": 122.17}, "sites": [["Lu", "8f", 0.0371, 0.2438, 0.4674], ["Lu", "8f", 0.1408, 0.1225, 0.8371], ["Si", "8f", 0.1823, 0.4077, 0.3067], ["O", "8f", 0.0178, 0.0969, 0.8977], ["O", "8f", 0.0888, 0.4919, 0.1368], ["O", "8f", 0.1203, 0.2108, 0.3249], ["O", "8f", 0.2018, 0.15, 0.6769], ["O", "8f", 0.202, 0.4282, 0.9367]], "relaxed_in": "r²SCAN", "starting_structure": "a measured one from the Crystallography Open Database"}, "ground_state": {"method": "r²SCAN", "program": "dft", "energy_above_hull_meV_per_atom": 0, "magnetic_order": "none"}, "notes_on_the_results": {"notes": ["The Born charges, as means over directions and each element's atoms, are 3.66 for Lu, 3.27 for Si and −2.12 for O.", "The remaining notes are on the crystal's structure and ground state.", "An estimate puts this formula's other structure higher. It rests on a stored DFT result in the DFT code's r²SCAN."]}, "run_times": {"this_property": ["r²SCAN DFPT Γ-point phonons, permittivity and Born charges with their ground state (32 atoms, 30 k-points): 32 min on 16 vCPUs (AMD EPYC)."]}}